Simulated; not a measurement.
{"formula": "BaAg2BiSb", "space_group": "P4/nmm", "property": "band gap", "method": {"name": "HSE06, without phonons or spin–orbit coupling, but for the values that name the coupling", "program": "dft", "known_error": "In our tests HSE06 closed several narrow gaps, of up to 0.3 eV, and an optical one of 0.75 eV. A zero can also be false where the real crystal has a lower symmetry."}, "values": {"band_gap_eV": 0.0, "band_gap_with_spin_orbit_eV": 0.0}, "structure": {"origin_choice": 2, "cell": {"a": 4.828, "c": 11.909}, "sites": [["Ba", "2c", 0.25, 0.25, 0.233], ["Ag", "2a", 0.75, 0.25, 0], ["Ag", "2c", 0.25, 0.25, 0.6449], ["Bi", "2b", 0.75, 0.25, 0.5], ["Sb", "2c", 0.25, 0.25, 0.8715]], "relaxed_in": "r²SCAN+rVV10", "starting_structure": "a calculated one from the Open Quantum Materials Database"}, "ground_state": {"method": "r²SCAN+rVV10", "program": "dft", "energy_above_hull_meV_per_atom": 0, "band_gap_eV": 0.0, "band_gap_with_spin_orbit_eV": 0.0, "magnetic_order": "none"}, "notes_on_the_results": {"notes": ["When HSE06 is made self-consistent with spin–orbit coupling, there is still no gap.", "The remaining notes are on the crystal's structure and ground state.", "The crystal's relaxation began in space group P2_1/m with 10 atoms in the primitive cell, and ended within 0.03 Å of the higher symmetry of space group P4/nmm."]}, "run_times": {"this_property": ["HSE06 single point with band energies (10 atoms, 60 k-points, bands at 12 k-points): 37 s on 16 vCPUs (AMD EPYC).", "r²SCAN+SOC single point with band energies (10 atoms, 100 k-points, with a search for the band edges over many further k-points): 62 s on 16 vCPUs (AMD EPYC).", "HSE06+SOC single point with band energies (10 atoms, 60 k-points, bands at 4 k-points): 3.4 min on 32 vCPUs (AMD EPYC).", "r²SCAN single point (10 atoms, 32 k-points): 9 s on 4 vCPUs (AMD EPYC).", "r²SCAN single point (10 atoms, 300 k-points): 17 s on 16 vCPUs (AMD EPYC).", "r²SCAN single point with band energies (10 atoms, 168 k-points, bands at 226 k-points): 12 s on 16 vCPUs (AMD EPYC).", "Together these used 2.4 vCPU-hours."]}}